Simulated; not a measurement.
{"formula": "W", "space_group": "Im-3m", "property": "sound speeds, the Debye temperature, and rough estimates of the thermal conductivity", "method": {"name": "Christoffel's equation for sound, starting from the crystal as relaxed in r²SCAN+rVV10", "program": "dft", "run_in": "r²SCAN+rVV10", "by_quantity": ["Debye temperature, longitudinal speed of sound, transverse speed of sound: r²SCAN+rVV10, from the elastic constants"], "in_general": "The elastic constants, from strained cells in the ground state's own method, give the speeds and the Debye temperature. Cahill's model gives the conductivity of a glass, and Slack's formula a rough one for the crystal, with no scattering calculated and the anharmonicity guessed from Poisson's ratio. In our test on 51 measured crystals, with r²SCAN's elastic constants, Slack's was typically off by a factor of 2.6, either way. The ground state's own program gives the stresses. Our own scripts fit the elastic constants to them, and apply the published formulas."}, "values": {"longitudinal_sound_speed_of_a_polycrystal_in_km/s": 5.33, "shear_sound_speed_of_a_polycrystal_in_km/s": 2.93, "Debye_mean_of_the_sound_speeds_in_km/s": 3.27, "highest_sound_speed_in_any_direction_in_km/s": 5.42, "lowest_sound_speed_in_any_direction_in_km/s": 2.86, "acoustic_impedance_of_a_polycrystal_in_MRayl": 103.1, "Debye_temperature_from_the_elastic_constants_in_K": 388, "least_lattice_thermal_conductivity_at_300_K_by_Cahill's_model_in_W/(m_K)": 0.89, "lattice_thermal_conductivity_at_300_K_by_Slack's_formula_in_W/(m_K)": null}, "structure": {"cell": {"a": 3.161}, "sites": [["W", "2a", 0, 0, 0]], "relaxed_in": "r²SCAN+rVV10", "starting_structure": "a measured one from the Crystallography Open Database"}, "notes_on_the_results": {"notes": ["Sound, from the elastic constants by the DFT code's r²SCAN+rVV10: in a polycrystal 5.33 km/s lengthwise and 2.93 in shear, from a bulk modulus of 328 GPa, a shear modulus of 166 GPa and a density of 19.33 g/cm³. Its acoustic impedance is 103.1 MRayl.", "The three waves' speeds in km/s are 5.42, 2.86 and 2.86 along a. Over all directions they range from 2.86 to 5.42.", "Debye temperature: 388 K, from a mean speed of 3.27 km/s, which is over the single crystal's directions and weights the slowest waves most.", "Cahill's model gives 0.89 W/(m K) at 300 K for the conductivity that its lattice would have as a glass, which is roughly the least that it could have.", "In r²SCAN+rVV10 it is a metal, whose electrons carry and scatter heat, so Slack's estimate is left out."]}, "run_times": {"this_calculation": ["r²SCAN+rVV10 relaxation in a fixed cell for the elastic constants, 2 runs (1 atom, 30×30×30 k-mesh, 1 step): 7 to 17 s each on 16 vCPUs (AMD EPYC)."]}}